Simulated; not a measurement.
{"material": "amorphous Sr₀.₉Y₀.₁O₁.₀₅ on 4H-SiC", "family": "amorphous insulators on GaN and silicon carbide", "design": {"channel": "4H-SiC", "host": "Sr", "guest": "Y", "share": 0.1, "nitrogen": 0}, "what": "one cell of amorphous Sr₀.₉Y₀.₁O₁.₀₅", "formula": "Sr41Y4O47", "method": "Quenched from the melt with the learned potential PET-MAD, which also gave the vibrations, and relaxed with its cell in r²SCAN (our DFT code). The gap with vibrations is from one snapshot, so its difference from the gap at rest is noisy. A gap is at Γ. It passes over one filled level for every 20 anions, and up to as many empty ones that are spread over fewer than ten atoms. The optical permittivity is from r²SCAN in VASP.", "check_against_measurements": {"summary": "Barriers for holes were compared with 18 photoemission values from three groups, mostly of simple oxides on GaN. A change of insulator within one group's values was 0.63 eV off, against 1.03 eV for predicting no change, but among the metal oxides alone it was hardly better than predicting no change. Barriers for electrons failed the same check (1.6 eV off, no better than no change), and oxynitrides, the interface's own dipole and the other properties are unchecked.", "properties": {"barrier for holes": {"bar": "missed, with an error in a change of 0.63 eV, where 0.5 was allowed and predicting no change gives 1.03", "least_change_taken_as_resolved": "0.65 eV"}}, "failed": {"barrier for electrons": "an error in a change of 1.63 eV, against a bar of 0.50 and 1.60 for predicting no change"}}, "known_limit": "Against 12 measured cases on GaN and SiC, ten of this method's conduction edges were within about 0.8 eV, as often high as low. MgO's was about 3 eV too low, and that of an oxide of Al and Ti 1.5 eV too high. So a change in the barrier for electrons between insulators was no better than predicting none.", "caveats": ["By our own rule, a cell is partly crystallised if its cations' strongest Bragg peak is over half a perfect crystal's. Glassy ones have 0.15 to 0.4 of it, and some lie between.", "The hybrid's gaps of these glasses can miss those of real films by about 2 eV either way. Silica's is 9.9 eV against a measured 8.9 (Afanas'ev and Stesmans, 2000), and MgO's barriers on GaN are 2.3 eV for holes and 0.1 for electrons, against a measured 1.2 and 2.8 (Supardan and colleagues, 2019)."], "quench_ps": 13.8, "partly_crystallised": false, "gap_ev": {"r2scan": 2.39, "hse06": 3.289, "dielectric_dependent_pbe0": 4.564, "dielectric_dependent_pbe0_with_vibrations": 4.461}, "cations": {"Sr": {"anions_around": 5.0, "median_bond_angstrom": 2.492}, "Y": {"anions_around": 4.5, "median_bond_angstrom": 2.195}}, "largest_force_left_ev_angstrom": 0.05, "structure_from_learned_potential": {"lattice_angstrom": [[12.547, 0.0, 0.0], [0.0, 12.547, 0.0], [0.0, 0.0, 12.547]], "sites_fractional": [["Sr", 0.4543, 0.5535, 0.0081], ["Sr", 0.9781, 0.7452, 0.6379], ["Sr", 0.907, 0.8311, 0.1465], ["O", 0.4935, 0.8851, 0.285], ["Sr", 0.7198, 0.7785, 0.6264], ["Sr", 0.1478, 0.4949, 0.7691], ["O", 0.1364, 0.8538, 0.6358], ["O", 0.8132, 0.3115, 0.7219], ["Sr", 0.6155, 0.8152, 0.1545], ["Sr", 0.3509, 0.2127, 0.5222], ["Sr", 0.715, 0.5576, 0.1049], ["Sr", 0.6235, 0.0328, 0.3178], ["O", 0.0913, 0.1811, 0.3292], ["O", 0.0817, 0.6748, 0.2106], ["Sr", 0.7842, 0.5522, 0.3803], ["Sr", 0.486, 0.4424, 0.3078], ["O", 0.6495, 0.4124, 0.4078], ["Sr", 0.0612, 0.7698, 0.3633], ["O", 0.9378, 0.6613, 0.4558], ["O", 0.0828, 0.3821, 0.1459], ["O", 0.1309, 0.0872, 0.8274], ["Y", 0.7385, 0.1759, 0.7879], ["Sr", 0.2577, 0.9986, 0.7], ["Sr", 0.218, 0.4312, 0.0222], ["O", 0.1592, 0.3338, 0.6393], ["Sr", 0.2481, 0.249, 0.7972], ["Sr", 0.1785, 0.7187, 0.0566], ["O", 0.8622, 0.0924, 0.8641], ["O", 0.3473, 0.3134, 0.3464], ["Sr", 0.5102, 0.7634, 0.4291], ["O", 0.8325, 0.4415, 0.1952], ["Sr", 0.0574, 0.9932, 0.5021], ["Sr", 0.4111, 0.1623, 0.247], ["O", 0.5849, 0.6879, 0.0184], ["Sr", 0.4994, 0.2811, 0.0345], ["O", 0.1424, 0.5869, 0.933], ["O", 0.6585, 0.6098, 0.7136], ["Sr", 0.6991, 0.7015, 0.8726], ["O", 0.3129, 0.5806, 0.124], ["O", 0.6807, 0.1217, 0.6366], ["O", 0.2434, 0.7786, 0.4062], ["O", 0.0906, 0.3211, 0.901], ["Sr", 0.0464, 0.2701, 0.4884], ["Sr", 0.721, 0.3029, 0.2587], ["Y", 0.1878, 0.3049, 0.2629], ["O", 0.3786, 0.3723, 0.899], ["O", 0.7509, 0.9544, 0.1625], ["Sr", 0.9274, 0.1018, 0.2675], ["Y", 0.2626, 0.7538, 0.5731], ["Sr", 0.0996, 0.1708, 0.0219], ["O", 0.9018, 0.401, 0.4585], ["Sr", 0.3344, 0.9501, 0.3972], ["Sr", 0.8095, 0.4947, 0.7567], ["O", 0.5885, 0.179, 0.1783], ["O", 0.6648, 0.9256, 0.49], ["O", 0.1499, 0.4504, 0.3781], ["O", 0.8548, 0.785, 0.7846], ["O", 0.4189, 0.5837, 0.4261], ["O", 0.4632, 0.0937, 0.4213], ["Sr", 0.9959, 0.217, 0.754], ["Sr", 0.9256, 0.3722, 0.0371], ["O", 0.4044, 0.8588, 0.5749], ["O", 0.3929, 0.1425, 0.7057], ["Sr", 0.8013, 0.8132, 0.3874], ["Sr", 0.0004, 0.5053, 0.2623], ["Sr", 0.5654, 0.5274, 0.5579], ["Sr", 0.9761, 0.9418, 0.8419], ["O", 0.9461, 0.1322, 0.5784], ["Sr", 0.5208, 0.0218, 0.591], ["O", 0.8156, 0.5538, 0.9402], ["O", 0.9654, 0.9207, 0.3152], ["O", 0.2321, 0.0587, 0.5227], ["Sr", 0.4966, 0.2957, 0.761], ["O", 0.7683, 0.7061, 0.2237], ["O", 0.6235, 0.2162, 0.9051], ["Sr", 0.7447, 0.1031, 0.0435], ["O", 0.8836, 0.8905, 0.5542], ["O", 0.2722, 0.2286, 0.1225], ["O", 0.9044, 0.19, 0.0979], ["Sr", 0.2628, 0.6095, 0.301], ["O", 0.9798, 0.5653, 0.7198], ["Sr", 0.76, 0.2952, 0.5258], ["O", 0.7774, 0.1448, 0.3898], ["O", 0.2045, 0.598, 0.6101], ["Sr", 0.0309, 0.5158, 0.5359], ["O", 0.6735, 0.6785, 0.4732], ["O", 0.0195, 0.8287, 0.9902], ["Sr", 0.969, 0.6617, 0.8997], ["O", 0.4498, 0.379, 0.603], ["Y", 0.7981, 0.0414, 0.5353], ["Sr", 0.2946, 0.4545, 0.5211], ["O", 0.5563, 0.4389, 0.1261]]}, "structure_after_r2scan": {"lattice_angstrom": [[12.473, -0.712, 0.28], [-0.712, 12.657, 0.064], [0.28, 0.064, 12.52]], "sites_fractional": [["Sr", 0.472, 0.5419, 0.0016], ["Sr", 0.9884, 0.783, 0.6142], ["Sr", 0.8853, 0.8514, 0.1348], ["O", 0.4673, 0.8504, 0.3023], ["Sr", 0.7249, 0.7798, 0.6232], ["Sr", 0.1203, 0.481, 0.7623], ["O", 0.1358, 0.8189, 0.7394], ["O", 0.8291, 0.3202, 0.7214], ["Sr", 0.6021, 0.7945, 0.1681], ["Sr", 0.3456, 0.1974, 0.5249], ["Sr", 0.7301, 0.5622, 0.097], ["Sr", 0.6085, 0.0243, 0.3234], ["O", 0.0802, 0.1892, 0.3389], ["O", 0.1219, 0.6583, 0.2306], ["Sr", 0.7955, 0.5668, 0.3662], ["Sr", 0.501, 0.4226, 0.3151], ["O", 0.6658, 0.4077, 0.4064], ["Sr", 0.0705, 0.7912, 0.3359], ["O", 0.9356, 0.6949, 0.4392], ["O", 0.0949, 0.3615, 0.1392], ["O", 0.1159, 0.0952, 0.8316], ["Y", 0.7388, 0.1815, 0.7902], ["Sr", 0.232, 0.998, 0.7212], ["Sr", 0.2245, 0.4324, 0.0083], ["O", 0.1583, 0.3244, 0.642], ["Sr", 0.2512, 0.2566, 0.7943], ["Sr", 0.1724, 0.6999, 0.0532], ["O", 0.8458, 0.087, 0.8648], ["O", 0.3495, 0.2893, 0.3498], ["Sr", 0.5108, 0.7535, 0.4545], ["O", 0.8463, 0.458, 0.1832], ["Sr", 0.0445, 0.0372, 0.4639], ["Sr", 0.3964, 0.1391, 0.2539], ["O", 0.6038, 0.6857, 0.0181], ["Sr", 0.4874, 0.2731, 0.0376], ["O", 0.1026, 0.559, 0.9458], ["O", 0.6656, 0.6003, 0.7078], ["Sr", 0.7169, 0.6915, 0.8657], ["O", 0.3179, 0.5859, 0.0978], ["O", 0.6746, 0.1295, 0.6409], ["O", 0.1778, 0.7571, 0.4865], ["O", 0.0905, 0.3228, 0.8931], ["Sr", 0.0465, 0.306, 0.4868], ["Sr", 0.7292, 0.3032, 0.2404], ["Y", 0.2008, 0.2999, 0.26], ["O", 0.3906, 0.3674, 0.9005], ["O", 0.7317, 0.957, 0.1724], ["Sr", 0.9115, 0.1126, 0.2593], ["Y", 0.2499, 0.7415, 0.6384], ["Sr", 0.076, 0.1889, 0.0261], ["O", 0.9211, 0.4307, 0.444], ["Sr", 0.3217, 0.9154, 0.433], ["Sr", 0.8218, 0.5043, 0.7352], ["O", 0.5775, 0.1696, 0.1809], ["O", 0.6525, 0.9225, 0.4984], ["O", 0.1741, 0.4469, 0.3716], ["O", 0.8616, 0.7942, 0.7684], ["O", 0.4353, 0.569, 0.4142], ["O", 0.4492, 0.073, 0.4295], ["Sr", 0.9967, 0.2116, 0.7461], ["Sr", 0.9418, 0.4091, 0.0131], ["O", 0.3947, 0.8468, 0.593], ["O", 0.3848, 0.1361, 0.7101], ["Sr", 0.8017, 0.8258, 0.3816], ["Sr", 0.0195, 0.4829, 0.259], ["Sr", 0.5767, 0.518, 0.5531], ["Sr", 0.9692, 0.9452, 0.8533], ["O", 0.9347, 0.1559, 0.5668], ["Sr", 0.5098, 0.0189, 0.6049], ["O", 0.8308, 0.558, 0.9205], ["O", 0.9669, 0.9349, 0.2911], ["O", 0.2124, 0.0292, 0.534], ["Sr", 0.5045, 0.2898, 0.7582], ["O", 0.7647, 0.7111, 0.2211], ["O", 0.6159, 0.2113, 0.9041], ["Sr", 0.722, 0.1037, 0.0448], ["O", 0.8833, 0.9152, 0.5405], ["O", 0.281, 0.2216, 0.1255], ["O", 0.8769, 0.2104, 0.1027], ["Sr", 0.293, 0.6085, 0.2868], ["O", 0.9963, 0.5907, 0.6843], ["Sr", 0.7732, 0.3024, 0.517], ["O", 0.7691, 0.1462, 0.3876], ["O", 0.2493, 0.5773, 0.6461], ["Sr", 0.0564, 0.5712, 0.5027], ["O", 0.6786, 0.6801, 0.471], ["O", 0.0138, 0.825, 0.9968], ["Sr", 0.9955, 0.6871, 0.864], ["O", 0.4487, 0.3635, 0.5997], ["Y", 0.7866, 0.0508, 0.536], ["Sr", 0.3042, 0.4489, 0.5279], ["O", 0.562, 0.435, 0.1265]]}, "run_times": ["r²SCAN and HSE06 on the channel's crystal in our DFT code (8 atoms): 8 s on 16 vCPUs (Intel Xeon).", "melt, quench and vibrations of the glass with PET-MAD, 6 runs (92 atoms): 932 to 1,535 s each on 4 vCPUs (AMD EPYC, Intel Xeon).", "r²SCAN relaxation of the glass in our DFT code, 6 runs (92 atoms): 457 to 1,590 s each on 16 vCPUs (Intel Xeon).", "levels of the glass in our DFT code, once with HSE06 and twice with dielectric-dependent PBE0, 6 runs (92 atoms): 335 to 701 s each on 16 vCPUs (Intel Xeon).", "melt and quench of the insulator on the channel with PET-MAD, 10 runs (272 atoms): 729 to 3,270 s each on 16 vCPUs (AMD EPYC, Intel Xeon).", "r²SCAN relaxation of the stack in our DFT code, 10 runs (368 atoms): 318 to 1,386 s each on 16 vCPUs (Intel Xeon)."]}